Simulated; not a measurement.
{"series": "CF2C(O)CC(CF)O*, on the clean faces of conductors", "what_changes": "the face", "about": "These values are gathered from the members' own records, and the series may have further members that aren't given here. A pair of members is compared in the methods that have both. The methods disagree on it if two put it in opposite orders, each by more than any stated margin, and it's otherwise too close to tell if one is within that margin. Signs are counted likewise. A percentage is null where the mean size is within the margin. Agreement between methods doesn't show that they're right.", "quantities": [{"quantity": "the energy of 2 H2O(g) + 5 CH4(g) + 3 HF(g) → CF2C(O)CC(CF)O* + 13.5 H2(g), in eV", "methods_and_checks": ["Plane-wave PAW DFT. rev-vdW-DF2 made the structures and vibrations, from starts that learned potentials proposed, and r²SCAN+rVV10, optB88-vdW and RPBE are single points on those structures. optB88-vdW is close kin to rev-vdW-DF2, so their agreement shows little, and RPBE has no dispersion, so it binds large fragments too weakly. A star marks what is adsorbed. Each fragment is alone in its cell on a clean face, where a film that grows is crowded and rough. Energies are electronic, with no zero-point energy unless they say so. Against 9 binding energies of H, O and small molecules on Ru, Rh and Ir, derived from measurements, the mean absolute error was 0.33 eV (29% of the mean size) in rev-vdW-DF2, 0.49 (43%) in r²SCAN+rVV10, 0.33 (29%) in optB88-vdW and 0.29 (25%) in RPBE. In rev-vdW-DF2, all of them were too strong. RPBE's error is mostly that of NH₃ and two alkanes, which it binds too weakly or not at all. In rev-vdW-DF2, 7 differences between them of over 0.2 eV (0.61 on average) were 25% off, and 100% had the right sign. So rev-vdW-DF2 missed our pass mark (0.2 eV and 25%, with differences under 50% off and 85% right in sign). Trends between faces are barely tested. No measured case had a halogen, a precursor or a large ligand, or was on Mo or a compound."], "members": [{"member": "Cu(111)", "rev-vdW-DF2": 11.65, "r²SCAN+rVV10": 12.26, "optB88-vdW": 11.42, "RPBE": 14.11}, {"member": "η₂-CuAl(001)", "note": "In DFT 2 of its 4 starts didn't stay whole, and the lowest of those became CC(O)CC(CF)O* + 2 F*, so this minimum may be a high and short-lived one, whose energy is no guide to how strongly the face binds it.", "rev-vdW-DF2": 8.62, "r²SCAN+rVV10": 9.73, "optB88-vdW": 8.11, "RPBE": 11.07}], "agreement": {"margin": 0.05, "all methods but RPBE": {"on_each_member's_sign": {"agree": 2, "disagree": 0}, "on_each_pair's_order": {"agree": 1, "disagree": 0}}, "all methods": {"on_each_member's_sign": {"agree": 2, "disagree": 0}, "on_each_pair's_order": {"agree": 1, "disagree": 0}}, "r²SCAN+rVV10 against rev-vdW-DF2": {"on_each_member's_sign": {"agree": 2, "disagree": 0}, "on_each_pair's_order": {"agree": 1, "disagree": 0}, "mean_difference": 0.86, "mean_absolute_difference_as_percent_of_the_mean_size": 8.5, "mean_absolute_difference_in_changes_between_members_as_percent_of_their_mean_size": 16.5}, "optB88-vdW against rev-vdW-DF2": {"on_each_member's_sign": {"agree": 2, "disagree": 0}, "on_each_pair's_order": {"agree": 1, "disagree": 0}, "mean_difference": -0.37, "mean_absolute_difference_as_percent_of_the_mean_size": 3.7, "mean_absolute_difference_in_changes_between_members_as_percent_of_their_mean_size": 9.2}, "RPBE against rev-vdW-DF2": {"on_each_member's_sign": {"agree": 2, "disagree": 0}, "on_each_pair's_order": {"agree": 1, "disagree": 0}, "mean_difference": 2.46, "mean_absolute_difference_as_percent_of_the_mean_size": 24.2, "mean_absolute_difference_in_changes_between_members_as_percent_of_their_mean_size": 0.3}}}]}